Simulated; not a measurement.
{"formula": "HfZrRh", "space_group": "I4mm", "property": "plasma frequency and Fermi velocity", "method": {"name": "r²SCAN", "program": "The DFT code and BoltzTraP2 26.3.1", "known_error": "In our tests on 28 metals, its plasma frequencies missed the measured ones by 13% in the median and were mostly too high, most of all in the magnets Fe and FeSn, at 1.7 and 2.6 times the measured."}, "notes": ["BoltzTraP2 interpolated the bands from 759 irreducible k-points. The sums over the Fermi surface are at 300 K, without spin–orbit coupling. The plasma frequency is Drude's, unscreened. All electrons are taken to have one mean free path λ, which isn't calculated. Correlations that make electrons heavier are left out."], "caution": "The crystal's structure or ground state is in some doubt; see the notes after the results.", "structure": {"cell": {"a": 3.271, "c": 10.612}, "sites": [["Hf", "2a", 0, 0, 0], ["Zr", "2a", 0, 0, 0.3096], ["Rh", "2a", 0, 0, 0.6499]], "relaxed_in": "r²SCAN", "starting_structure": "a calculated one from the Alexandria database"}, "values": {"plasma_frequency_eV": 4.09, "rms_fermi_velocity_1e5_m_per_s": 4.18, "resistivity_times_mean_free_path_1e-16_ohm_m2": 13.2, "lowest_plasma_frequency_eV": 3.62, "highest_plasma_frequency_eV": 4.31, "resistivity_times_mean_free_path_along_best_axis_1e-16_ohm_m2": 12.0, "resistivity_times_mean_free_path_along_worst_axis_1e-16_ohm_m2": 16.4}, "ground_state": {"method": "r²SCAN", "program": "dft", "energy_above_hull_meV_per_atom": 14, "magnetic_order": "none"}, "notes_on_the_results": {"notes": ["The plasma frequency is 4.31 eV in the ab plane and 3.62 along c, with a root mean square of 4.09. On their own k-mesh, these sums have 0.69 states per eV and atom at the Fermi level.", "The resistivity times λ is 12.0 × 10⁻¹⁶ Ω m² in the ab plane and 16.4 along c, with a harmonic mean of 13.2.", "The remaining notes are on the crystal's structure and ground state.", "Another structure of this formula, one built by analogy with a form of HfZrIr, in space group Pnma, lies 9 meV per atom below the crystal."]}, "run_times": {"this_property": ["r²SCAN single point with band energies, 5 runs (3 atoms, 800 k-points): from 12 s (bands at 117 k-points) to 28 s (bands at 759 k-points) on 4 vCPUs (AMD EPYC), summing to 92 s.", "BoltzTraP2, band interpolation and Boltzmann transport, 3 runs (3 atoms, 3 bands): from 5 s (117 irreducible k-points) to 7 s (759 irreducible k-points) on 4 vCPUs (Intel Xeon), summing to 18 s.", "Together these used 7.3 vCPU-minutes."]}}